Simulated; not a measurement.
{"formula": "BaZn2(PO4)2", "space_group": "P2_1/c", "property": "refractive index and optical absorption", "method": {"name": "r²SCAN by independent particles, moved to HSE06's gap, without excitons, local fields, phonons or spin–orbit coupling", "program": "dft", "known_error": "In our tests on 54 crystals with direct gaps over 1.2 eV, it missed the refractive index measured below the gap by 3% on average, while Abbe numbers were about a quarter too high, and absorption near the edge was often only half the measured."}, "notes": ["The onsets share the error of HSE06's gap. In our tests on 19 crystals other than halides to which it gave over 6 eV, HSE06 missed the measured gap, mostly an edge of absorption, by 0.65 eV on average, and was usually too narrow.", "The remaining notes are on the crystal's structure and ground state.", "The gap in r²SCAN is typically 20 to 30% too narrow, by our tests."], "structure": {"cell": {"a": 8.594, "b": 9.773, "c": 9.141, "beta": 91.41}, "sites": [["Ba", "4e", 0.2466, 0.0843, 0.1041], ["Zn", "4e", 0.085, 0.6814, 0.0586], ["Zn", "4e", 0.4271, 0.0745, 0.7102], ["P", "4e", 0.0578, 0.0888, 0.742], ["P", "4e", 0.4528, 0.7029, 0.0734], ["O", "4e", 0.0058, 0.0513, 0.3076], ["O", "4e", 0.045, 0.6328, 0.6294], ["O", "4e", 0.0521, 0.1921, 0.6159], ["O", "4e", 0.226, 0.0799, 0.8042], ["O", "4e", 0.297, 0.6528, 0.0096], ["O", "4e", 0.4216, 0.1933, 0.5443], ["O", "4e", 0.4446, 0.6462, 0.6237], ["O", "4e", 0.4947, 0.1111, 0.2962]], "relaxed_in": "r²SCAN", "starting_structure": "a measured one from the Crystallography Open Database"}, "values": {"refractive_index_at_long_wavelengths": 1.6, "electronic_permittivity": 2.58, "refractive_index_at_589_nm": 1.62, "birefringence_at_long_wavelengths": 0.007, "birefringence_at_589_nm": 0.008, "abbe_number": 70, "onset_of_direct_absorption_at_1_per_μm_eV": 6.8, "onset_above_band_gap_eV": 0.68, "onset_of_direct_absorption_at_10_per_μm_eV": 7.65, "direct_absorption_at_589_nm_per_μm": 0, "efficiency_of_an_ideal_solar_cell_0.5_μm_thick_by_direct_absorption_percent": 0.0}, "ground_state": {"method": "r²SCAN", "program": "dft", "energy_above_hull_meV_per_atom": 0, "magnetic_order": "none"}, "notes_on_the_results": {"notes": ["Every transition is moved up by 1.30 eV, which makes the least direct gap 6.12 eV, as in HSE06. That is also its band gap.", "The transition across r²SCAN's least direct gap, at Γ, is forbidden or nearly so: its Kane energy 2|p|²/m is under 0.01 eV. The first transition at that point whose mean Kane energy is 1 eV or more lies 0.97 eV higher.", "Direct absorption that is under 1 per μm, but can still matter in a thick piece, begins at the least direct gap of 6.12 eV.", "Some polarisation reaches 1 per μm at 6.76 eV, and at 6.91 eV all of them do, a spread of 0.15 eV. The first polarisation lies along b and the last nearly perpendicular to the bc plane, 90° apart."]}, "run_times": {"this_property": ["HSE06 single point with band energies (52 atoms, 8 k-points, bands at 4 k-points): 47 s on 32 vCPUs (AMD EPYC).", "r²SCAN single point with independent-particle optics, 2 runs (52 atoms, 24 k-points): 37 s (1 k-point for the optics, 120 empty bands) and 20 min (181 empty bands) on 16 vCPUs (AMD EPYC).", "Together these used 5.9 vCPU-hours."]}}